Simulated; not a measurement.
{"formula": "NaInW2O8", "space_group": "P2/c", "property": "Seebeck coefficient against doping and temperature", "of": {"carriers": "holes"}, "method": {"name": "Boltzmann equation at a constant relaxation time, on r²SCAN's bands with spin–orbit coupling", "program": "The DFT code and BoltzTraP2 26.3.1", "known_error": "In our only tests with gaps over 1 eV in r²SCAN, on three oxides and TiCoSb, whose gaps reach 2.2 eV, it fell short of all 14 measured coefficients, typically by a third. Our checks add no k-points between the lines that a note describes, so a value can occasionally be off by several times what they show, above all where many bands cross near an edge, as in a supercell."}, "notes": ["Each mass is that of one parabolic band with as many holes and the same conductivity or Seebeck coefficient.", "The values without an axis are for grains of all orientations side by side. In so low a symmetry the axes are the conductivity's principal ones, which are found anew at each doping and temperature.", "While one sign of carrier conducts, the coefficient depends on how the relaxation time changes with energy, and not on its length. The second set of values has scattering in proportion to the density of states, which in doped crystals missed measurements by more, nearly always falling short, and sometimes had the wrong sign.", "Doping only moves the Fermi level in the static crystal's bands, which is crude at 10²¹ per cm³. Phonon drag and polarons are left out, and whether the crystal can be so doped or so heated isn't calculated.", "The remaining notes are on the crystal's structure and ground state.", "In a wide-gap oxide of Ti, V, Nb, Ta, Mo or W, the gap in r²SCAN is typically 0 to 15% below the measured edge of absorption, by our tests."], "caution": "Some of these results are doubtful; see the notes after them.", "values": {"net_doping_per_cm3": [1e+18, 1e+19, 1e+20, 1e+21], "seebeck_coefficient_microvolt_per_K": {"300 K": [724, 526, 328, 137], "600 K": [796, 597, 399, 204], "900 K": [842, 644, 446, 250]}, "seebeck_coefficient_with_scattering_by_density_of_states_microvolt_per_K": {"300 K": [683, 484, 287, 97], "600 K": [756, 558, 360, 165], "900 K": [805, 607, 408, 213]}, "seebeck_coefficient_by_axis_microvolt_per_K": {"best conducting": {"300 K": [726, 528, 330, 136], "600 K": [787, 589, 390, 193], "900 K": [829, 630, 432, 235]}, "second": {"300 K": [708, 510, 312, 123], "600 K": [816, 617, 420, 233], "900 K": [882, 683, 485, 293]}, "third": {"300 K": [743, 545, 350, 186], "600 K": [827, 629, 431, 235], "900 K": [858, 660, 461, 263]}}, "conductivity_over_relaxation_time_1e18_per_ohm_m_s": {"300 K": [0.0063, 0.063, 0.62, 5.4], "600 K": [0.004, 0.039, 0.39, 3.5], "900 K": [0.0028, 0.028, 0.28, 2.6]}, "conductivity_over_relaxation_time_by_axis_1e18_per_ohm_m_s": {"best conducting": {"300 K": [0.014, 0.14, 1.4, 12], "600 K": [0.0088, 0.087, 0.86, 7.7], "900 K": [0.0059, 0.059, 0.59, 5.4]}, "second": {"300 K": [0.0034, 0.034, 0.33, 2.6], "600 K": [0.0021, 0.021, 0.21, 1.9], "900 K": [0.0018, 0.018, 0.18, 1.7]}, "third": {"300 K": [0.0012, 0.012, 0.12, 1.1], "600 K": [0.00098, 0.0097, 0.097, 0.94], "900 K": [0.00078, 0.0078, 0.078, 0.75]}}, "fermi_level_below_the_valence_band_top_eV": {"300 K": [-0.16, -0.1, -0.04, 0.03], "600 K": [-0.38, -0.26, -0.14, -0.02], "900 K": [-0.62, -0.45, -0.27, -0.08]}, "conductivity_mass_in_electron_masses": {"300 K": [4.5, 4.5, 4.5, 5.2], "600 K": [7.1, 7.1, 7.2, 8.0], "900 K": [10, 10, 10, 11]}, "seebeck_mass_in_electron_masses": {"300 K": [6.0, 6.0, 5.9, 5.4], "600 K": [5.2, 5.2, 5.2, 5.0], "900 K": [5.0, 5.0, 5.0, 4.9]}, "highest_power_factor_over_relaxation_time_1e10_W_per_m_K2_s": {"300 K": 11, "600 K": 15, "900 K": 16}, "doping_at_that_power_factor_per_cm3": {"300 K": 6e+20, "600 K": 1e+21, "900 K": 1e+21}, "seebeck_coefficient_at_that_power_factor_microvolt_per_K": {"300 K": 180, "600 K": 204, "900 K": 250}, "gap_of_these_bands_eV": 3.69}, "structure": {"cell": {"a": 10.077, "b": 5.835, "c": 5.037, "beta": 90.96}, "sites": [["Na", "2e", 0, 0.1829, 0.25], ["In", "2f", 0.5, 0.1859, 0.25], ["W", "4g", 0.2545, 0.3213, 0.7529], ["O", "4g", 0.1405, 0.1298, 0.621], ["O", "4g", 0.1652, 0.4063, 0.059], ["O", "4g", 0.3663, 0.3949, 0.4506], ["O", "4g", 0.3823, 0.1237, 0.8959]], "relaxed_in": "r²SCAN", "starting_structure": "a measured one from the Crystallography Open Database"}, "ground_state": {"method": "r²SCAN", "program": "dft", "energy_above_hull_meV_per_atom": 0, "magnetic_order": "none"}, "notes_on_the_results": {"notes": ["The bands have a gap of 3.69 eV, against a gap of 3.71 eV without spin–orbit coupling.", "Within 0.3 eV of their top, the valence bands have maxima at a point near k = (0.33, 0, −0.26) (2 valleys), at a point near k = (0.06, 0, −0.1) (2 valleys, 0.13 eV lower), at a point near k = (0.19, 0.18, 0.31) (4 valleys, 0.13 eV lower), at Γ (one valley, 0.17 eV lower) and further off at other points. Here k is in the reciprocal axes of the conventional cell. Valleys with a barrier of under 15 meV between them count as one. Where two bands cross, the interpolation can make the crossing look like a valley.", "The sums count the calculated bands' states within 1.2 eV of the band edges, with BoltzTraP2's limit on the Fermi function's argument (fd._FD_XMAX) set to 60. For the second set, our script finds the mean squared velocity at each energy in bins of 0.005 meV, on up to eight randomly shifted k-meshes.", "BoltzTraP2 interpolated the bands from 1,612 k-points that symmetry leaves distinct, and misses further points near the edges by about 1 meV. The crystal's lattice planes lie up to 10.1 Å apart, so each k-point near a band edge was put on a line of 16 across the zone, at right angles to those planes. As a check, the sums were repeated with lines of half as many, and with a Fourier series that is smoother from one line to the next, each time with other random shifts. That changes the given tables of Seebeck coefficients and conductivities by 1% or less, with a coefficient's size taken as at least 86 μV/K and at most 500.", "The highest power factor is sought among the dopings of 10¹⁷ to 10²¹ per cm³ that give the coefficient the carriers' own sign, and leave the Fermi level within 0.5 eV of the gap. At 600 and 900 K it is still rising at one of those limits."]}, "run_times": {"this_property": ["r²SCAN+SOC single point with band energies, 2 runs (24 atoms, 36 k-points): 41 s (bands at 45 k-points) and 57 s (bands at 145 k-points) on 16 vCPUs.", "r²SCAN+SOC single point with band energies, 8 runs (24 atoms, 36 k-points): from 75 s to 3.3 min (both of those: bands at 183 k-points) on 16 vCPUs (Intel Xeon), summing to 15 min.", "BoltzTraP2, band interpolation and Boltzmann transport, 3 runs (24 atoms, 23 bands): from 27 s (812 irreducible k-points) to 35 s (1,612 irreducible k-points) on 4 vCPUs (Intel Xeon), summing to 95 s.", "BoltzTraP2, band interpolation and search for valleys (24 atoms, 23 bands, 150 irreducible k-points): 2 s on 4 vCPUs (Intel Xeon).", "Together these used 4.7 vCPU-hours."]}}